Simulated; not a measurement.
{"formula": "K3U2TiS6", "space_group": "C2/m", "property": "orbital make-up of the electronic states", "method": {"name": "r²SCAN, with Löwdin's projections of the states", "program": "our DFT code", "known_error": "In our tests on 61 crystals, our DFT code and VASP agreed within 0.05 eV on a centre and 1 point on a share nine times in ten, but another choice of orbitals often changes a share by 10 to 60% of itself, and typically moves a centre by 0.1 eV, or by 0.3 for an early metal's d and 0.7 for a metal's p."}, "notes": ["Our DFT code projects the states on free atoms' orbitals, made orthogonal by Löwdin's method, and our own script averages over energy, so counts and shares are approximate.", "A shell's centre is the mean energy of the middle 80% of its filled states, over all its element's atoms, and its marks are the means around their 10% and 90% points. Its count includes its share of the bonds, so a formally empty shell has one too.", "Energies are from the Fermi level, and states are counted down to −12 eV, or −17 for K 3p, U 6d, Ti 3d and S 3p. A shell may have gaps between its marks, so its centre is a mean and needn't be a level. Weight in a distant band can pull a mark far out, and the centre too.", "In reality the 5f states of U are much changed by spin–orbit coupling and by correlation, which are left out, so their figures are only a rough guide.", "Densities of states are of both spins, and are converged to about 5%, except beside narrow peaks and in dips. Those at the Fermi level are averaged over about 0.1 eV, so beside a steep edge they take in its tail.", "The empty d shell of K isn't projected on, though those of Ca, Sr and Ba are. So the other atoms' figures take in part of that weight, and can read up to about a fifth higher than they would beside one of those three.", "The rest of the states lies in shells that aren't named, such as most elements' outer s, or in no orbital, as between the atoms. Most metals' empty p shells aren't projected on, so their neighbours' counts and shares take in part of that weight.", "The d shell of U is wide enough to take in part of the neighbours' states, so its weight in the filled states and at the Fermi level can be too high.", "The remaining notes are on the crystal's structure and ground state.", "A partly filled 5f shell has several states in r²SCAN, and a calculation can end in one that is up to 0.1 eV per atom above the lowest, with another gap and another ranking of the magnetic orders.", "The ground state's moments on uranium are the spins alone, without the orbital moments that spin–orbit coupling brings. The real moments on uranium, and their order, may be quite different, or they may vanish.", "r²SCAN puts the filled 5f levels of uranium too high and the empty ones too low, which can close a gap, and then makes its magnetic order unreliable.", "Without a U, r²SCAN can turn an insulating sulfide or selenide with moments into a metal, as r²SCAN did GaV₄S₈ in our tests, though most such metals had no gap in HSE06 either.", "r²SCAN can give a metal moments that are too large, or that the real one lacks, and can choose the wrong order."], "caution": "The crystal's structure or ground state is in some doubt; see the notes after the results.", "values": {"filled_shells": {"K 3p": {"electrons_per_atom": 6.0, "centre_eV": -15.2, "lower_mark_eV": -15.4, "upper_mark_eV": -14.9}, "U 6d": {"electrons_per_atom": 2.2, "centre_eV": null, "lower_mark_eV": null, "upper_mark_eV": -2.3}, "U 5f": {"electrons_per_atom": 3.0, "centre_eV": -0.92, "lower_mark_eV": -3.3, "upper_mark_eV": -0.2}, "Ti 3d": {"electrons_per_atom": 2.7, "centre_eV": -1.9, "lower_mark_eV": -5.4, "upper_mark_eV": -0.2}, "S 3p": {"electrons_per_atom": 4.8, "centre_eV": -3.81, "lower_mark_eV": -5.0, "upper_mark_eV": -2.9}}, "states_at_the_fermi_level_per_eV_per_atom": 0.26, "mean_states_per_eV_per_atom_in_ranges_from_the_fermi_level": {"−1.5 to 0 eV": 0.39, "−0.3 to 0 eV": 0.49, "0 to 0.3 eV": 0.24, "0 to 1.5 eV": 0.79}, "shares_at_the_fermi_level_percent": {"U 5f": 45, "Ti 3d": 31, "U 6d": 10, "S 3p": 10, "the rest": 4}, "states_at_the_fermi_level_per_eV_per_atom_of_its_element": {"U 6d": 0.16, "U 5f": 0.69, "Ti 3d": 0.96, "S 3p": 0.049}}, "structure": {"cell": {"a": 6.895, "b": 11.943, "c": 7.686, "beta": 107.41}, "sites": [["K", "2a", 0, 0, 0], ["K", "4g", 0, 0.3331, 0], ["U", "4h", 0, 0.1667, 0.5], ["Ti", "2d", 0, 0.5, 0.5], ["S", "4i", 0.2486, 0, 0.7002], ["S", "8j", 0.2259, 0.3409, 0.7004]], "relaxed_in": "r²SCAN", "starting_structure": "a calculated one from the Alexandria database"}, "ground_state": {"method": "r²SCAN", "program": "our DFT code", "energy_above_hull_meV_per_atom": 34, "magnetic_order": "ferromagnetic", "kind_of_order_is_decided_in_this_method": false}, "notes_on_the_results": {"notes": ["Part of U 6d lies far down, among the s bands, which pull its lower mark down to −13.5 eV, and can pull its centre too, which comes out at −5.56 eV, so neither is given as a value.", "Within 1.5 eV of the Fermi level the density of states, per eV and atom and averaged over about 0.1 eV, is highest (1.72) at +1.35 eV. Unaveraged, it is under 0.002, as in a gap or a very light band, from about −2.58 to −0.93 eV.", "The remaining notes are on the crystal's structure and ground state.", "The magnetic order is undecided, since the lowest states are too close to rank with confidence."]}, "run_times": {"this_property": ["Our DFT code, r²SCAN single point with density of states (12 atoms, 180 k-points, 1,296-point k-mesh for the density of states, spin-polarised): 2.4 min on 16 vCPUs (Intel Xeon)."]}}